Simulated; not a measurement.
{"formula": "Sc3ZrZn8", "space_group": "P3m1", "property": "electric field gradients and quadrupole couplings", "method": {"name": "r²SCAN", "program": "dft", "known_error": "In our tests on 74 crystals, none a known magnet or with a U, 83 quadrupole couplings lay typically 10% from the measured ones, but small ones can be far off, and in four salts with nearly degenerate d orbitals Fe's Mössbauer splittings were mostly 1.6 to 3 times too large."}, "notes": ["The gradients are for atoms at rest. Vzz is the tensor's principal value of largest size. A coupling is the size of eQVzz/h, for the isotope's tabulated quadrupole moment Q (Stone, IAEA, INDC(NDS)-0833, 2021). A site's number counts its element's sites in the structure's order.", "At Zr, Zn1, Zn2, Zn3 and Zn4, a coarser mesh of k-points may change the gradient by up to a quarter, or by 0.04 × 10²¹ V/m² where it is small.", "The gradients are those of the magnetic state, whose order, uneven filling of the orbitals or slight distortion can give a site a gradient or an asymmetry that the structure's symmetry forbids. Where it makes a site's atoms differ, the largest is given. An NQR line leaves out the hyperfine field of that order, which would split it.", "The remaining notes are on the crystal's structure and ground state.", "r²SCAN can give a metal moments that are too large, or that the real one lacks, and can choose the wrong order."], "structure": {"cell": {"a": 5.224, "c": 8.41}, "sites": [["Sc", "1a", 0, 0, 0], ["Sc", "1a", 0, 0, 0.3782], ["Sc", "1b", "1/3", "2/3", 0.5087], ["Zr", "1b", "1/3", "2/3", 0.8756], ["Zn", "1c", "2/3", "1/3", 0.4385], ["Zn", "1c", "2/3", "1/3", 0.9385], ["Zn", "3d", 0.4956, 0.5044, 0.1893], ["Zn", "3d", 0.8371, 0.1629, 0.6902]], "relaxed_in": "r²SCAN", "starting_structure": "a calculated one from the Alexandria database"}, "values": {"sites": {"Sc1": {"Vzz_1e21_V_per_m2": 1.47, "asymmetry": 0.0, "Vzz_axis": "along c (towards a neighbouring Sc)", "isotope": "45Sc", "quadrupole_coupling_size_MHz": 7.83, "highest_NQR_line_MHz": 1.68}, "Sc2": {"Vzz_1e21_V_per_m2": 0.12, "asymmetry": 0.0, "Vzz_axis": "along c (towards a neighbouring Sc)", "isotope": "45Sc", "quadrupole_coupling_size_MHz": 0.638, "highest_NQR_line_MHz": 0.137}, "Sc3": {"Vzz_1e21_V_per_m2": -1.31, "asymmetry": 0.0, "Vzz_axis": "along c (towards a neighbouring Zr)", "isotope": "45Sc", "quadrupole_coupling_size_MHz": 6.97, "highest_NQR_line_MHz": 1.49}, "Zr": {"Vzz_1e21_V_per_m2": 0.73, "asymmetry": 0.0, "isotope": "91Zr", "quadrupole_coupling_size_MHz": 3.1, "highest_NQR_line_MHz": 0.931}, "Zn1": {"Vzz_1e21_V_per_m2": 1.66, "asymmetry": 0.0, "isotope": "67Zn", "quadrupole_coupling_size_MHz": 4.88, "highest_NQR_line_MHz": 1.46}, "Zn2": {"Vzz_1e21_V_per_m2": 2.52, "asymmetry": 0.0, "isotope": "67Zn", "quadrupole_coupling_size_MHz": 7.43, "highest_NQR_line_MHz": 2.23}, "Zn3": {"Vzz_1e21_V_per_m2": 2.6, "asymmetry": 0.08, "isotope": "67Zn", "quadrupole_coupling_size_MHz": 7.68, "highest_NQR_line_MHz": 2.3}, "Zn4": {"Vzz_1e21_V_per_m2": 3.12, "asymmetry": 0.56, "isotope": "67Zn", "quadrupole_coupling_size_MHz": 9.2, "highest_NQR_line_MHz": 2.62}}}, "ground_state": {"method": "r²SCAN", "program": "dft", "energy_above_hull_meV_per_atom": 26, "magnetic_order": "ferromagnetic"}, "notes_on_the_results": {"notes": ["At Sc2, a coarser mesh of k-points changes the gradient by 10%."]}, "run_times": {"this_property": ["r²SCAN single point with electric field gradients, 2 runs (12 atoms, spin-polarised): 55 s (450 k-points) and 2.0 min (1,176 k-points) on 16 vCPUs (Intel Xeon)."]}}